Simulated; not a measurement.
{"formula": "Sc3AlO6", "space_group": "R-3", "property": "lattice thermal conductivity", "of": {"temperature_K": 600}, "method": {"name": "the phonons' Boltzmann equation with three-phonon, four-phonon and isotope scattering, and wave-like tunnelling between branches, on forces from r²SCAN", "program": "The DFT code, phono3py 4.13 and FourPhonon 1.3, with our own scripts for the force constants", "known_error": "In our test of r²SCAN near 300 K on 44 crystals that are bonded in three dimensions, it lay typically 13% above single crystals' measured values and 50% above polycrystals', and one in ten was off by a factor of 2."}, "notes": ["The crystal is taken as perfectly ordered, and any mixing of its elements on one kind of site, as in a solid solution, would usually lower the conductivity, and greatly if their masses differ widely.", "The conductivity is a mean over directions, for the perfect lattice as it is at 0 K, whether or not that survives to this temperature.", "The force constants were fitted to the forces in 70 randomly displaced supercells, with Born charges found by perturbation theory with r²SCAN.", "The strongest bonds set the cubic forces' share, which says little of a loosely held atom.", "The carriers' medians are weighted by the heat that each mode carries, and that of the free path needn't be the product of the other two. These medians follow whichever modes still carry the heat, so more scattering can raise them.", "Branches are counted from the lowest at each wavevector.", "The phonons' mesh has 375 wavevectors, and a listed mode's share of the heat is that of all its equivalent wavevectors together. The modes nearest Γ also stand for the longer waves that the mesh misses, so their shares, and those of the lowest frequencies, depend on the mesh.", "Tunnelling between branches is in the conductivity, and is left out of the shares of the heat and of the medians.", "The grains' walls are taken to scatter every phonon. The values by axis within one grain have the bulk crystal's tunnelling.", "An element's sites are numbered in the order in which the structure lists them.", "Wavevectors q are in the reciprocal axes of the conventional cell.", "The remaining notes are on the crystal's structure and ground state.", "The gap in r²SCAN is typically 20 to 30% too narrow, by our tests."], "structure": {"cell": {"a": 8.681, "c": 10.098}, "sites": [["Sc", "18f", 0.0423, 0.2679, 0.205], ["Al", "3a", 0, 0, 0], ["Al", "3b", 0, 0, 0.5], ["O", "18f", 0.0269, 0.1846, 0.8843], ["O", "18f", 0.0263, 0.202, 0.4011]], "relaxed_in": "r²SCAN", "starting_structure": "a calculated one from the Alexandria database"}, "values": {"conductivity_W_per_m_K": 8.2, "conductivity_by_axis_W_per_m_K": {"a": 8.5, "b": 8.5, "c": 7.4}, "isotopically_pure_conductivity_W_per_m_K": 8.2, "conductivity_in_100_nm_grains_W_per_m_K": 6.2, "conductivity_by_axis_within_one_100_nm_grain_W_per_m_K": {"a": 6.6, "b": 6.6, "c": 5.5}, "frequency_below_which_heat_is_carried_in_100_nm_grains_cm-1": {"50%": 128, "90%": 282}, "percent_of_heat_by_the_lowest_three_branches_in_100_nm_grains": 68, "lattice_thermal_diffusivity_mm2_per_s": 2.4, "isochoric_heat_capacity_MJ_per_m3_K": 3.45, "heat_carriers": {"median_free_path_nm": 23, "median_speed_km_per_s": 4.7, "median_lifetime_ps": 4.5, "percent_of_heat_capacity_that_carries_half_the_heat": 0.8}, "frequency_below_which_heat_is_carried_cm-1": {"50%": 102, "90%": 254}, "percent_of_heat_by_frequency_cm-1": {"0 to 50": 13, "50 to 100": 34, "100 to 150": 24, "150 to 200": 12, "200 to 250": 6, "250 to 300": 4, "300 to 350": 2, "over 350": 5}, "percent_of_heat_by_branch": {"1": 24, "2": 30, "3": 22, "4": 4, "5": 2, "6": 2, "7 to 60": 17}, "modes_that_carry_the_most_heat": [{"branch": 2, "at": "q = (1/5, 0, 0)", "equivalent_wavevectors": 6, "frequency_cm-1": 49, "speed_km_per_s": 5.5, "lifetime_ps": 22, "percent_of_heat": 5.8}, {"branch": 3, "at": "q = (1/5, 0, 0)", "equivalent_wavevectors": 6, "frequency_cm-1": 83, "speed_km_per_s": 9.1, "lifetime_ps": 7.8, "percent_of_heat": 5.5}, {"branch": 3, "at": "q = (0, 1/5, 1/5)", "equivalent_wavevectors": 6, "frequency_cm-1": 102, "speed_km_per_s": 9.1, "lifetime_ps": 6.1, "percent_of_heat": 3.4}, {"branch": 1, "at": "q = (1/5, 0, 0)", "equivalent_wavevectors": 6, "frequency_cm-1": 40, "speed_km_per_s": 4.5, "lifetime_ps": 17, "percent_of_heat": 3.0}, {"branch": 2, "at": "q = (1/5, 0, 1/5)", "equivalent_wavevectors": 6, "frequency_cm-1": 60, "speed_km_per_s": 5.5, "lifetime_ps": 14, "percent_of_heat": 2.9}, {"branch": 1, "at": "q = (1/5, 0, 1/5)", "equivalent_wavevectors": 6, "frequency_cm-1": 51, "speed_km_per_s": 4.7, "lifetime_ps": 16, "percent_of_heat": 2.4}, {"branch": 3, "at": "q = (1/5, 0, 1/5)", "equivalent_wavevectors": 6, "frequency_cm-1": 98, "speed_km_per_s": 8.8, "lifetime_ps": 4.6, "percent_of_heat": 2.4}, {"branch": 2, "at": "q = (0, 0, 1/5)", "equivalent_wavevectors": 2, "frequency_cm-1": 32, "speed_km_per_s": 4.8, "lifetime_ps": 44, "percent_of_heat": 2.2}], "heat_capacity_weighted_anharmonic_linewidth_percent_of_frequency": 2.7, "cubic_forces_at_classical_thermal_displacements_percent_of_harmonic": 18, "four_phonon_percent_of_heat_carrying_phonons_scattering": 5, "tunnelling_percent_of_conductivity": 14}, "ground_state": {"method": "r²SCAN", "program": "dft", "energy_above_hull_meV_per_atom": 0, "magnetic_order": "none"}, "notes_on_the_results": {"notes": ["The conductivity would be 5% higher without four-phonon scattering, and unchanged in the relaxation-time approximation.", "Our own correction for the longest sound waves, which phono3py's mesh samples poorly, gives 13% of the conductivity.", "Tunnelling isn't calculated again for the mean values without four-phonon scattering, with one isotope of each element and in grains, but is held at 1.2 W/(m K).", "By the fitted force constants, the lowest optical mode at Γ is 175 cm⁻¹, with 67% of its kinetic energy on Sc and 26% on O (15% on O1 and 12% on O2); and the lowest mode of the waves that double the cell, at q = (1/2, 0, 1/2), is 121 cm⁻¹, with 59% of its kinetic energy on Sc and 32% on O (24% on O2).", "A separate calculation of its harmonic spectrum, by frozen waves, found no imaginary mode at its own wavevectors."]}, "run_times": {"this_property": ["Drawing of randomly displaced supercells: 3 s on 4 vCPUs (AMD EPYC).", "r²SCAN single point, 45 runs: from 11 s (60 atoms, 4 k-points) to 3.2 min (100 atoms, 4 k-points) on 4 vCPUs, summing to 28 min.", "r²SCAN single point, 29 runs: from 5 s (80 atoms, 4 k-points) to 23 s (80 atoms, 2×2×2 k-mesh) on 16 vCPUs, summing to 6.4 min.", "r²SCAN DFPT permittivity and Born charges with their ground state (20 atoms, 54 k-points, further k-points of its own for the field's response): 7 s on 16 vCPUs (AMD EPYC).", "phono3py and FourPhonon, phonon Boltzmann transport with three-phonon scattering and randomly sampled four-phonon processes, after a fit of force constants to given forces (20 atoms, 375 three-phonon q-points): 5.5 min on 16 vCPUs (AMD EPYC).", "Together these used 5.1 vCPU-hours."]}}